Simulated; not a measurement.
{"formula": "CaLa2Mg3", "space_group": "P4/mmm", "property": "dilute substitutional solute", "of": {"solute": "Sn"}, "method": {"name": "r²SCAN supercell, relaxed in a fixed cell and corrected for its strain", "program": "dft", "known_error": "In pure non-magnetic metals, plain r²SCAN missed 22 measured heats of solution by 0.13 eV on average and up to 0.5, 32 changes of volume by 0.6 Å³ and up to 3.8, with transition metals' the worst, and 18 bindings with a vacancy by 0.07 eV and up to 0.2, and all three heats at saturation were 0.3 to 0.7 eV too high; no compound was checked."}, "notes": ["One atom of Sn took the place of one of Mg or La or Ca in a supercell of 48 atoms that repeats every 11.3 Å, and the atoms were relaxed in the fixed cell. Each of four unlike sites was calculated.", "An element's sites are numbered in the order in which the structure lists them."], "values": {"replaces": "Mg", "site": ["Mg", "2h", 0.5, 0.5, 0.1674], "heat_of_solution_from_its_element_eV": -1.81, "chemical_potential_of_the_replaced_atom_for_that_heat_from_its_element_eV": -0.23, "heat_of_solution_at_saturation_eV": 0.46, "change_of_volume_Å3_per_solute_atom": -7.1}, "structure": {"cell": {"a": 3.988, "c": 11.915}, "sites": [["Ca", "1a", 0, 0, 0], ["La", "2g", 0, 0, 0.3376], ["Mg", "1d", 0.5, 0.5, 0.5], ["Mg", "2h", 0.5, 0.5, 0.1674]], "relaxed_in": "r²SCAN", "starting_structure": "a calculated one from the Alexandria database"}, "ground_state": {"method": "r²SCAN", "program": "dft", "energy_above_hull_meV_per_atom": 14, "magnetic_order": "none"}, "notes_on_the_results": {"notes": ["Its heat of solution on Mg2 is −1.81 eV, counted from grey Sn (space group Fd-3m), so dissolving it gives off heat. That is for the growth of the host that favours the solute most, with a chemical potential, counted from the element at 0 K, of −0.23 eV for Mg, in equilibrium with elemental Ca, solid LaMg from the Materials Project and solid CaLaMg₂ from the Materials Project. The heat would be −1.70 eV on Mg1, −0.07 eV on La and 0.00 eV on Ca, in the growth that favours each. At saturation the heat on Mg2 is 0.46 eV, with chemical potentials, counted from the elements at 0 K, of −2.24 eV for Sn and −0.20 eV for Mg, in equilibrium with solid LaMg from the Materials Project, solid CaLaMg₂ from the Materials Project, solid Ca₂Sn from the Materials Project and solid LaMg₂ from the Materials Project. The higher the heat at saturation, the less dissolves. r²SCAN puts grey tin about 0.1 eV too low beside the metal, which raises a heat that is counted from it.", "With the Sn on Mg2, relaxing moves the nearest atoms: 4 Ca by 0.09 Å inwards; 4 La by 0.05 Å inwards; 6 Mg by 0.08 Å outwards on average. The Sn ends 0.03 Å off the site, and as nearest neighbours has 4 Ca at 3.35 Å, 4 La at 3.44 Å and 6 Mg at 3.99 to 4.12 Å. By the cell's stress and the host's bulk modulus, each atom of Sn would shrink the crystal by 7.1 Å³, or 22% of a mean atom's volume. This state has no moments, and no run started with one on the solute.", "On Mg1 the Sn would change the volume by −2.1 Å³, and has 8 La at 3.40 Å and 6 Mg at 4.05 to 4.09 Å. On La it would change the volume by −23.1 Å³, and has 8 Mg at 3.25 to 3.28 Å, 5 La at 3.82 to 3.86 Å and 1 Ca at 4.11 Å. On Ca it would change the volume by −23.7 Å³, and has 8 Mg at 3.26 Å, 2 La at 3.97 Å and 4 Ca at 3.98 Å.", "No site between the atoms was calculated. Each cell was relaxed again after the Sn had been pushed 0.3 Å off its place, so that no symmetry could hold it. That gained no more than 0.02 eV. A lower form may still have been missed. Zero-point motion and the entropy of vibrations are left out."]}, "run_times": {"this_property": ["Choice of a supercell: 2 s on 16 vCPUs (Intel Xeon).", "r²SCAN single point, 3 runs (6 atoms, 1,000 k-points): 19 to 25 s each on 4 vCPUs (Intel Xeon), summing to 69 s.", "r²SCAN single point, 4 runs (48 atoms, 5×5×5 k-mesh): 54 s to 1.9 min each on 16 vCPUs, summing to 5.3 min.", "r²SCAN relaxation in a fixed cell, 12 runs (48 atoms, 3×3×3 k-mesh): from 23 s (4 steps) to 8.7 min (5 steps) on 16 vCPUs (Intel Xeon), summing to 22 min.", "Together these used 7.4 vCPU-hours.", "Its runs, timed or not, include those on the perfect crystal, but not any shared ones behind its elements' energies and its competing phases."]}}